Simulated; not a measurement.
{"formula": "Nb2MoCr", "space_group": "P4/mmm", "property": "Bader charges", "method": {"name": "r²SCAN, with Bader's analysis of the density", "program": "our DFT code", "known_error": "In our tests on over 100 crystals, our DFT code's and VASP's mean charges of an element differed by 0.01 e in the median, and by about 0.3 e at most, in perchlorates, where our DFT code's match a calculation with all the electrons."}, "notes": ["A Bader charge is not an oxidation state: in a salt it's usually smaller, and in an alloy it also counts how the atoms share the space.", "Our own script averages the atoms' charges, and gives any maximum of the density on a bond between two like atoms of a non-metal or metalloid to those atoms.", "Electrons between the atoms, as in an electride, count as an atom's unless the density has a maximum there.", "The remaining notes are on the crystal's structure and ground state.", "r²SCAN puts the magnetic metals Cr, Fe and Co too low in energy beside many of their compounds, so one that has been made can seem unstable, most of all where that element is among its competing phases.", "r²SCAN can give a metal moments that are too large, or that the real one lacks, and can choose the wrong order."], "structure": {"cell": {"a": 3.164, "c": 6.355}, "sites": [["Nb", "2g", 0, 0, 0.2537], ["Mo", "1c", 0.5, 0.5, 0], ["Cr", "1d", 0.5, 0.5, 0.5]], "relaxed_in": "r²SCAN", "starting_structure": "a calculated one from the Alexandria database"}, "values": {"mean_charges_e": {"Nb": 0.46, "Mo": -0.63, "Cr": -0.29}, "mean_basin_volumes_Å3": {"Nb": 15.6, "Mo": 17.9, "Cr": 14.5}}, "ground_state": {"method": "r²SCAN", "program": "our DFT code", "energy_above_hull_meV_per_atom": 114, "magnetic_order": "antiferromagnetic"}, "run_times": {"this_property": ["Our DFT code, r²SCAN single point with Bader charges (8 atoms, 676 k-points, spin-polarised): 56 s on 4 vCPUs (AMD EPYC)."]}}